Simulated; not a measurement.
{"formula": "SiAsSe3", "space_group": "R-3", "property": "surface energy and band edges", "of": {"face": "(1 0 -1 7)", "termination": "Se, with Se (out of SiSe) at 0.95 Å, Si (out of SiSe) at 1.61 Å, Se at 1.81 Å, As at 2.23 Å and Se at 2.70 Å beneath it as cut"}, "method": {"name": "r²SCAN+rVV10 on a slab, with HSE06 for the band edges that are marked so", "program": "dft", "known_error": "In our tests on ten faces, ionisation energies were on average 0.4 eV off in HSE06 and 0.8 in r²SCAN, and up to 1.1 and 1.7 too low (MgO), and seven faces' affinities 0.3 and 0.4 eV off on average, and up to 0.9 and 1.2; the surface energy is untested."}, "notes": ["The band edges are the crystal's own, and leave out the face's states in the gap.", "Layers, chains or molecules can stay where the learned potential left them, with forces under the limit, so the outer atoms' moves are unsure.", "The cut isn't flat, but goes round some atoms.", "The cut breaks 2.1 As–Se (2.47 Å) bonds per nm², for the two new faces together.", "The slab is bare and stoichiometric. A learned potential (PET-OMat) chose its cut and starting positions, from which r²SCAN+rVV10 relaxed it, with its middle held. A reconstruction may have been missed.", "The remaining notes are on the crystal's structure and ground state.", "The gap in r²SCAN+rVV10 is typically 20 to 30% too narrow, by our tests."], "caution": "The crystal's structure or ground state is in some doubt; see the notes after the results.", "values": {"surface_energy_J_per_m2": 0.3, "ionisation_energy_eV": 5.45, "electron_affinity_eV": 4.08, "ionisation_energy_hse06_eV": 5.64, "electron_affinity_hse06_eV": 3.87, "gap_at_face_eV": 1.23, "empty_surface_states_below_conduction_bottom_eV": 0.13, "tensile_surface_stress_averaged_over_directions_N_per_m": 0.2, "outer_atoms_move_out_from_slab_middle_A": {"Se": -0.26}}, "structure": {"cell": {"a": 6.425, "c": 21.658}, "sites": [["As", "6c", 0, 0, 0.1943], ["Si", "6c", 0, 0, 0.447], ["Se", "18f", -0.0115, 0.3287, 0.5893]], "relaxed_in": "r²SCAN+rVV10", "starting_structure": "a guess, made by putting other elements into a known structure and scaling its cell", "slab": {"atoms": 60, "thickness_A": 16.2, "surface_cell": {"a": 6.43, "b": 15.2, "gamma": 102.2}}}, "ground_state": {"method": "r²SCAN+rVV10", "program": "dft", "energy_above_hull_meV_per_atom": 66, "magnetic_order": "none"}, "notes_on_the_results": {"notes": ["Relaxing forms new As–Se bonds of 2.54 Å in place of severed ones.", "The remaining notes are on the crystal's structure and ground state.", "The crystal's relaxation moved far from the starting structure."]}, "run_times": {"this_property": ["The learned potential PET-OMat, first guess at the structure, which DFT may not use (10 atoms): 9 s on 4 vCPUs (AMD EPYC).", "The learned potential PET-OMat, screening and relaxations of candidate slabs, 3 runs (at most 128 atoms): from 71 s (1 face) to 2.8 min (14 faces) on 16 vCPUs, summing to 5.5 min.", "r²SCAN+rVV10 relaxation in a fixed cell, 6 runs (cell with vacuum): from 10 s (20 atoms, 9 k-points, 6 steps) to 1.7 min (60 atoms, 6 k-points, 9 steps) on 16 vCPUs (AMD EPYC), summing to 5.0 min.", "r²SCAN+rVV10 single point, 5 runs: from 8 s (10 atoms, 4×4×4 k-mesh) to 21 s (10 atoms, 72 k-points) on 4 vCPUs (AMD EPYC), summing to 76 s.", "r²SCAN+rVV10 single point, 7 runs (cell with vacuum): from 9 s (30 atoms, 16 k-points) to 71 s (80 atoms, 8 k-points) on 16 vCPUs (AMD EPYC), summing to 4.0 min.", "r²SCAN+rVV10 single point with band energies, 3 runs (cell with vacuum): from 16 s (30 atoms, 16 k-points, bands at 8 k-points) to 2.6 min (80 atoms, 8 k-points, bands at 17 k-points) on 16 vCPUs (AMD EPYC), summing to 4.5 min.", "r²SCAN+rVV10 single point with band energies, 2 runs (10 atoms, bands at 1 k-point): 7 s (32 k-points) and 11 s (81 k-points) on 4 vCPUs (AMD EPYC).", "HSE06 single point with band energies (10 atoms, 81 k-points, bands at 5 k-points): 29 s on 16 vCPUs (AMD EPYC).", "HSE06 single point, 3 runs (cell with vacuum): from 17 s (20 atoms, 4 k-points) to 65 s (50 atoms, 2 k-points) on 16 vCPUs (AMD EPYC), summing to 2.1 min.", "Together these used 5.9 vCPU-hours.", "These runs were for 3 cuts of its faces together."]}}